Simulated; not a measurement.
{"step": "SiI2N(C(CH3)(NCH(CH3)2))(CH(CH3)2)* → iPr-amd* + SiI2*", "abbreviations": {"iPr-amd": "N,N'-diisopropylacetamidinate, C8H17N2"}, "face": "NiSi₂(111)", "about": "Part of a network of reactions for the thermal atomic layer deposition of NiSi2 on itself. The slab was cut from the crystal at rev-vdW-DF2's lattice (a = 5.437 Å), and is 10.9 Å thick, with its lowest 50% of atoms held and Si outermost. In rev-vdW-DF2 it had the lowest surface energy of 18 endings of 9 low-index faces that aren't polar, each in its smallest cell, at chemical potentials midway between those of the film's equilibria with its two neighbouring solids. In rev-vdW-DF2's tests of this slab with Cl, CO and an adatom, a finer k-mesh than the energies' moved an energy of adsorption by up to 0.02 eV (2.5%), a wider cell (where the site was the same) by 0.009 eV (1.1%), and more held layers by 0.01 eV (1.2%), where the percentages are of those energies' mean size.", "method": "Plane-wave PAW DFT in our DFT code. rev-vdW-DF2 made the structures and vibrations, from starts that learned potentials proposed, and r²SCAN+rVV10, optB88-vdW and RPBE are single points on those structures. optB88-vdW is close kin to rev-vdW-DF2, so their agreement shows little, and RPBE has no dispersion, so it binds large fragments too weakly. A star marks what is adsorbed. Each fragment is alone in its cell on a clean face, where a film that grows is crowded and rough. Energies are electronic, with no zero-point energy unless they say so. The slab is Ni48Si96, with its lowest 72 atoms held, in a cell of 1.54 nm² by 30 Å, with a dipole correction. Its k-mesh is 2×2 shifted for structures and 2×2 shifted for energies, which are extrapolated from a Gaussian smearing of 0.2 eV. Each energy had a search for lower electronic states. rev-vdW-DF2's also tested for a magnet, and the other methods have spin only where it found one. Wavenumbers are with the slab held still, so by the reduced mass the stretch of a bond to one of its atoms is too low, by up to about half where that atom is much the lighter. Reactants and products are each at their lowest found, and apart, from runs that aren't among those timed here. Atoms count as bonded within 1.22 times the sum of their covalent radii plus 0.1 Å, and hollows of different stacking aren't told apart.", "search": "The learned potential PET-MAD began 18 scans and 40 guesses with the bonds half made, and refined the lowest, which it also tried at 24 other places. Another learned potential climbed from 32 copies of the lowest tops. DFT tried 2 of the lowest paths, and a lower one may exist. Moves between sites and conformers are taken to be faster than the step. One calculator jumped between all these structures, which is the likely cause of any warning on its trajectory's energy.", "known_errors": ["Against 15 barriers of small molecules on Ru, Rh, Ir and NiAl, derived from measurements (three are those of functionals that match molecular beams, one of them RPBE), the mean absolute error was 0.41 eV (46% of the mean size) in rev-vdW-DF2, 0.50 (55%) in r²SCAN+rVV10, 0.35 (39%) in optB88-vdW and 0.16 (18%) in RPBE. On average rev-vdW-DF2 put the 7 from the gas 0.56 eV (77%) too low, the 5 splittings on the surface 0.29 eV (31%) too low and the 3 recombinations 0.28 eV (22%) too high. In rev-vdW-DF2, 29 differences between them of over 0.2 eV (0.87 on average) were 58% off, and 86% had the right sign. So rev-vdW-DF2 missed our pass mark (0.2 eV and 25%, with differences under 50% off and 85% right in sign). RPBE met it. Trends between faces are barely tested. No measured case had a halogen, a precursor or a large ligand, or was on Mo or a silicide.", "A random 162 steps were searched again on PET-MAD alone, about three times as hard and from another seed. In rev-vdW-DF2 its top was over 0.1 eV lower (about 14% of a typical barrier) in 24, and that much higher in 11. Only 10 of the lower ones were converged saddles that lead to the products, and those were at most 0.5 eV lower.", "As a test of the program alone, VASP made r²SCAN+rVV10 single points on the same structures for 1099 steps of smaller fragments without spin. Its barriers differed from our DFT code's by a mean 0.004 eV (0.6% of their mean size), and by at most 0.03."], "outcome": "The top is a saddle that was converged on DFT's forces, with a negative curvature along its mode. DFT relaxations from its two sides gave the structures before and after it. Those could stop at 0.05 eV/Å, so either may be a shelf and no true minimum.", "top_above_the_reactants_eV": {"rev-vdW-DF2": 0.68, "r²SCAN+rVV10": 0.86, "optB88-vdW": 0.72, "RPBE": 0.75, "range": "0.18 eV, 24% of their mean size (0.18 eV without RPBE)"}, "rates": {"about": "By transition-state theory, at kT/h over the highest in free energy of the top and the two sides, with no tunnelling, diffusion or count of equivalent paths. Where two fragments meet, a constant is per site, and is to be multiplied by both coverages. The adsorbate's atoms vibrate harmonically on a rigid slab, with imaginary modes and those under 50 cm⁻¹ raised to that, which understates the entropy of what is loosely bound.", "°C": [200, 300, 400], "forward": {"rev-vdW-DF2_zero_point_change_to_the_top_eV": -0.05, "rev-vdW-DF2_prefactor_over_the_top_at_300_°C_per_s": "1.2e+13", "log10_rate_constant_per_s": {"rev-vdW-DF2": [6.3, 7.5, 8.4], "r²SCAN+rVV10": [4.4, 6.0, 7.1], "optB88-vdW": [5.9, 7.2, 8.1], "RPBE": [5.6, 7.0, 7.9], "range": [1.9, 1.5, 1.3], "range_without_RPBE": [1.9, 1.5, 1.3]}}}, "in_rev-vdW-DF2": {"apart": {"SiI2N(C(CH3)(NCH(CH3)2))(CH(CH3)2)*": "N to 1 Si; Si to 1 Si", "iPr-amd*": "N to 1 Si (×2)"}, "along_the_path": {"before": {"eV_against_the_top_on_the_structures_mesh": -0.37, "parting_N17–Si28_Å": 1.89, "bonded": "N to 1 Si; Si to 1 Si"}, "top": {"eV_against_the_top_on_the_structures_mesh": 0.0, "parting_N17–Si28_Å": 2.54, "bonded": "N to 1 Si; Si to 1 Ni and 1 Si"}, "after": {"eV_against_the_top_on_the_structures_mesh": -0.82, "parting_N17–Si28_Å": 3.41, "bonded": "N to 1 Si; Si to 1 Ni and 2 Si; I to 1 Si (×2)"}}, "at_the_top": {"bonds_to_the_slab_Å": {"N6–Si(s)": [1.75], "Si28–Si(s)": [2.4], "Si28–Ni(s)": [2.45]}, "own_bonds_Å": {"C1–C5": 1.51, "C5–N6": 1.43, "N6–C7": 1.5, "C7–C9": 1.52, "C7–C13": 1.53, "C5–N17": 1.29, "N17–C18": 1.49, "C18–C20": 1.53, "C18–C24": 1.53, "Si28–I29": 2.59, "Si28–I30": 2.62}, "bader_charge_e": -0.73, "bader_charges_e": {"C1": 0.01, "C5": 1.0, "N6": -1.42, "C7": 0.33, "C9": 0.02, "C13": 0.02, "N17": -1.11, "C18": 0.32, "C20": 0.03, "C24": 0.02, "Si28": 0.73, "I29": -0.36, "I30": -0.37}, "work_function_eV": {"clean": 4.74, "with_it": 4.23}, "d_band_centre_of_the_bonded_atoms_when_clean_eV": -2.66, "largest_move_of_a_slab_atom_Å": 0.13, "wavenumbers_cm-1": "75i 20 28 36 53 58 61 73 80 89 95 106 110 125 140 160 160 182 216 234 246 250 260 284 318 326 333 355 393 420 442 516 526 581 695 750 825 860 892 901 916 922 931 955 989 1011 1098 1107 1110 1113 1147 1151 1178 1268 1311 1335 1345 1348 1350 1363 1365 1368 1405 1414 1425 1426 1427 1439 1445 1452 1453 1457 1572 2870 2934 2938 2944 2945 2955 2957 3000 3006 3008 3009 3013 3019 3021 3027 3036 3072", "structure_Å": "C1 0.00 0.00 3.03; H2 -0.52 -0.35 3.93; H3 -0.75 0.03 2.23; H4 0.36 1.01 3.21; C5 1.10 -0.96 2.64; N6 0.69 -2.05 1.82; C7 0.05 -3.22 2.51; H8 -0.28 -3.87 1.67; C9 1.06 -4.00 3.34; H10 1.89 -4.35 2.72; H11 0.56 -4.87 3.80; H12 1.48 -3.38 4.15; C13 -1.21 -2.88 3.32; H14 -1.89 -2.23 2.76; H15 -1.74 -3.81 3.55; H16 -0.96 -2.40 4.28; N17 2.34 -0.88 3.01; C18 2.82 0.09 4.02; H19 3.84 -0.26 4.24; C20 2.06 0.00 5.35; H21 1.08 0.49 5.33; H22 1.93 -1.05 5.66; H23 2.67 0.50 6.13; C24 2.95 1.53 3.50; H25 1.99 2.03 3.35; H26 3.51 1.55 2.55; H27 3.52 2.12 4.24; Si28 4.46 -1.47 1.74; I29 4.86 -3.56 3.22; I30 6.35 0.01 2.80; Si(s) 0.50 -1.93 0.08; Ni(s) 4.87 -1.97 -0.62; Si(s) 3.69 0.05 0.05"}}, "notes": ["SiI2* has no energy, as it relaxed to SiI* + I*.", "Whatever has over nine atoms other than H is in a wider cell than the rest. Each energy is taken against its own cell's clean slab.", "Past the top further bonds part, to give iPr-amd* + SiI* + I*, so the path doesn't end at the equation's products, and any backward rate follows only from detailed balance."], "run_times": ["a search for a fragment's poses with the learned potential PET-MAD (174 atoms): 2,167 s on 16 vCPUs (AMD EPYC).", "a search for a step's saddles with the learned potential PET-MAD (174 atoms): 4,832 s on 16 vCPUs (AMD EPYC).", "rev-vdW-DF2 search for a saddle and its ends in our DFT code, with the learned potential PET-MAD choosing the steps (174 atoms): 2,086 s on 16 vCPUs (Intel Xeon).", "rev-vdW-DF2 relaxation of a slab in our DFT code (144 atoms): 56 s on 16 vCPUs (AMD EPYC).", "rev-vdW-DF2 single point on a slab in our DFT code, with a search for lower electronic states, 3 runs (144 to 174 atoms): 43 to 505 s each on 16 vCPUs (AMD EPYC).", "r²SCAN+rVV10 single point on a slab in our DFT code, with a search for lower electronic states, 2 runs (144 to 174 atoms): 229 to 298 s each on 16 vCPUs (AMD EPYC).", "optB88-vdW single point on a slab in our DFT code, with a search for lower electronic states, 2 runs (144 to 174 atoms): 49 to 148 s each on 16 vCPUs (AMD EPYC, Intel Xeon).", "RPBE single point on a slab in our DFT code, with a search for lower electronic states, 2 runs (144 to 174 atoms): 35 to 51 s each on 16 vCPUs (AMD EPYC).", "searches for saddles and their ends with a learned potential, and not DFT (174 atoms): 28 s on one shared H100.", "rev-vdW-DF2 force constants of an adsorbate by finite differences in our DFT code, 5 runs (174 atoms): 1,125 to 2,659 s each on 16 vCPUs (AMD EPYC, Intel Xeon)."]}